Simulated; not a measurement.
{"formula": "Sr4MgFe3O12", "space_group": "Im-3m", "property": "surface energy and work function", "of": {"face": "(2 1 1)", "terminations": ["half a plane of O, with O at 0.66 Å beneath it as cut", "half a plane of O, with Sr2MgFeO2 at 0.81 Å beneath it as cut"]}, "method": {"name": "r²SCAN on a slab", "program": "dft", "known_error": "In our r²SCAN tests on four faces of Fe and Ni, work functions were 0.25 to 1.0 eV too low, and Fe's mean surface energy matched measurement; other magnets' are untested."}, "notes": ["The slab was started in the crystal's magnetic order, and no other was tried at the face.", "The surface stress is rough: in our test on one face of a metal, it went from 0.8 to 1.9 N/m with the mesh and the thickness.", "The moments are sizes, for each element's outermost atoms, however deep those lie. Each is within a sphere whose radius is about 0.4 of its atom's shortest bond, so a change in that bond at the face changes the value by that alone.", "The cut leaves half of one plane on each side, and a face that ends in a whole plane can have very different values.", "The slab's two sides differ, so its energy and stress are their means, and any pair of numbers is in the order of the terminations.", "The slab's atoms weren't shaken in DFT, so any distortion that orders the orbitals at the face may have been missed. In our tests with a U on six faces whose ions have a choice of orbitals, shaking lowered two surface energies, by 12 and 23%.", "The slab is bare and stoichiometric. A learned potential (PET-OMat) chose its cut and starting positions, from which r²SCAN relaxed it, with its middle held. A reconstruction may have been missed, and no other thickness was tried.", "The remaining notes are on the crystal's structure and ground state.", "Without a U, r²SCAN can turn an insulating oxide or halide with moments into a metal.", "r²SCAN can give a metal moments that are too large, or that the real one lacks, and can choose the wrong order."], "caution": "Some of these results are doubtful; see the notes after them.", "structure": {"cell": {"a": 7.665}, "sites": [["Sr", "8c", 0.25, 0.25, 0.25], ["Mg", "2a", 0, 0, 0], ["Fe", "6b", 0, 0.5, 0.5], ["O", "12d", 0.25, 0, 0.5], ["O", "12e", 0.2659, 0, 0]], "relaxed_in": "r²SCAN", "starting_structure": "a calculated one from the Alexandria database", "slab": {"atoms": 80, "thickness_A": 12.5, "surface_cell": {"a": 6.64, "b": 10.84, "gamma": 90.0}}}, "values": {"mean_surface_energy_J_per_m2": 1.15, "work_function_eV": [5.46, 5.32], "mean_tensile_surface_stress_averaged_over_directions_N_per_m": -0.4, "outer_atoms_move_out_from_slab_middle_A": [{"O": 0.4}, {"O": 0.33}], "moment_within_spheres_of_topmost_atoms_μB": [{"Fe": 2.05}, {"Fe": 2.04}], "their_moment_within_spheres_in_the_crystal_μB": [{"Fe": 2.64}, {"Fe": 2.64}]}, "ground_state": {"method": "r²SCAN", "program": "dft", "energy_above_hull_meV_per_atom": 0, "magnetic_order": "ferromagnetic"}, "notes_on_the_results": {"notes": ["Relaxing moves O atoms by up to 1.5 Å, so the values are of a face that has rearranged, and may no longer end as it was cut.", "The cut breaks 27.8 Sr–O (2.71 Å), 8.3 Fe–O (1.79 to 1.92 Å) and 2.8 Mg–O (2.04 Å) bonds per nm², for the two new faces together.", "In r²SCAN+U (U = 2.5 eV on Fe) the crystal is a metal. Here it's relaxed and cut without the U, which our slabs keep only for closed shells, or for magnets with a clear gap. The slab's d or f electrons may still have settled in other orbitals than the crystal's, which isn't checked directly.", "Another cut of this face gives 1.28 J/m², as the mean of its two sides."]}, "run_times": {"this_property": ["The learned potential PET-OMat, first guess at the structure, which DFT may not use (20 atoms): 12 s on 4 vCPUs (AMD EPYC).", "The learned potential PET-OMat, screening and relaxations of candidate slabs, 4 runs: from 1.8 min (at most 96 atoms, 1 face) to 5.0 min (at most 164 atoms, 5 faces) on 16 vCPUs, summing to 11 min.", "r²SCAN relaxation in a fixed cell, 5 runs (spin-polarised, cell with vacuum): from 89 s (40 atoms, 36 k-points, 7 steps) to 43 min (80 atoms, 24 k-points, 12 steps) on 16 vCPUs, summing to 68 min.", "r²SCAN single point, 8 runs (spin-polarised): from 46 s (20 atoms, 972 k-points) to 12 min (80 atoms, 45 k-points, cell with vacuum) on 16 vCPUs (AMD EPYC), summing to 32 min.", "Together these used 30 vCPU-hours.", "These runs were for 5 cuts of its faces together."]}}